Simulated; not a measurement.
{"formula": "Mg2As2O7", "space_group": "C2/m", "property": "surface energy and band edges", "of": {"face": "(1 1 1)", "termination": "O, with O at 0.48 Å and Mg at 0.58 Å beneath it as cut"}, "method": {"name": "r²SCAN on a slab, with HSE06 for the band edges that are marked so", "program": "dft", "known_error": "In our tests on ten faces, ionisation energies were on average 0.4 eV off in HSE06 and 0.8 in r²SCAN, and up to 1.1 and 1.7 too low (MgO), and seven faces' affinities 0.3 and 0.4 eV off on average, and up to 0.9 and 1.2; the surface energy is untested."}, "notes": ["The band edges are the crystal's own, and leave out the face's states in the gap.", "The cut breaks 4.9 As–O (1.68 Å) and 4.9 Mg–O (2.05 Å) bonds per nm², for the two new faces together.", "The slab is bare and stoichiometric. A learned potential (PET-OMat) chose its cut and starting positions, from which r²SCAN relaxed it, with its middle held. A reconstruction may have been missed.", "The remaining notes are on the crystal's structure and ground state.", "The gap in r²SCAN is typically 20 to 30% too narrow, by our tests."], "caution": "Some of these results are doubtful; see the notes after them.", "values": {"surface_energy_J_per_m2": 0.86, "ionisation_energy_eV": 7.82, "electron_affinity_eV": 3.51, "ionisation_energy_hse06_eV": 8.67, "electron_affinity_hse06_eV": 3.15, "gap_at_face_eV": 3.69, "filled_surface_states_above_valence_top_eV": 0.24, "empty_surface_states_below_conduction_bottom_eV": 0.38, "tensile_surface_stress_averaged_over_directions_N_per_m": 1.2, "outer_atoms_move_out_from_slab_middle_A": {"O": -0.08}}, "structure": {"cell": {"a": 6.564, "b": 8.528, "c": 4.773, "beta": 103.41}, "sites": [["Mg", "4g", 0, 0.3109, 0], ["As", "4i", 0.2344, 0, 0.4014], ["O", "2c", 0, 0, 0.5], ["O", "4i", 0.4025, 0, 0.7255], ["O", "8j", 0.2338, 0.1639, 0.2093]], "relaxed_in": "r²SCAN", "starting_structure": "a measured one from the Crystallography Open Database", "slab": {"atoms": 66, "thickness_A": 18.9, "surface_cell": {"a": 5.38, "b": 7.68, "gamma": 84.8}}}, "ground_state": {"method": "r²SCAN", "program": "dft", "energy_above_hull_meV_per_atom": 0, "magnetic_order": "none"}, "notes_on_the_results": {"notes": ["Relaxing forms new As–O bonds of 1.69 Å in place of severed ones.", "It moves O atoms by up to 1.6 Å, so the values are of a face that has rearranged, and may no longer end as it was cut."]}, "run_times": {"this_property": ["The learned potential PET-OMat, first guess at the structure, which DFT may not use (11 atoms): 8 s on 4 vCPUs (Intel Xeon).", "The learned potential PET-OMat, screening and relaxations of candidate slabs, 3 runs (at most 128 atoms): from 2.2 min (1 face) to 8.6 min (14 faces) on 16 vCPUs, summing to 15 min.", "r²SCAN relaxation in a fixed cell (33 atoms, 12 k-points, cell with vacuum, 6 steps): 3 s on one H100 GPU.", "r²SCAN relaxation in a fixed cell, 5 runs (cell with vacuum): from 16 s (44 atoms, 12 k-points, 4 steps) to 36 s (66 atoms, 9 k-points, 7 steps) on 16 vCPUs, summing to 1.9 min.", "r²SCAN single point, 6 runs: from 10 s (11 atoms, 96 k-points) to 29 s (33 atoms, 20 k-points, cell with vacuum) on 4 vCPUs, summing to 92 s.", "r²SCAN single point, 6 runs (cell with vacuum): from 8 s (44 atoms, 6 k-points) to 23 s (55 atoms, 20 k-points) on 16 vCPUs (AMD EPYC), summing to 90 s.", "r²SCAN single point with band energies, 3 runs (cell with vacuum): from 40 s (44 atoms, 20 k-points, bands at 38 k-points) to 51 s (66 atoms, 12 k-points, bands at 29 k-points) on 16 vCPUs (AMD EPYC), summing to 2.3 min.", "r²SCAN single point with band energies, 2 runs (11 atoms, bands at 1 k-point): 6 s (48 k-points) and 8 s (75 k-points) on 4 vCPUs (AMD EPYC).", "HSE06 single point with band energies (11 atoms, 48 k-points, bands at 1 k-point): 12 s on 16 vCPUs (Intel Xeon 6975P-C).", "HSE06 single point, 3 runs (cell with vacuum): from 2.0 min (33 atoms, 6 k-points) to 7.3 min (44 atoms, 6 k-points) on 16 vCPUs (AMD EPYC), summing to 13 min.", "Together these used 9.0 vCPU-hours and 3 s of an H100.", "These runs were for 3 cuts of its faces together."]}}